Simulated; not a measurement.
{"formula": "AgInSiS4", "space_group": "I-4", "property": "orbital make-up of the electronic states", "method": {"name": "r²SCAN, with Löwdin's projections of the states", "program": "our DFT code", "known_error": "In our tests on 61 crystals, our DFT code and VASP agreed within 0.05 eV on a centre and 1 point on a share nine times in ten, but another choice of orbitals often changes a share by 10 to 60% of itself, and typically moves a centre by 0.1 eV, or by 0.3 for an early metal's d and 0.7 for a metal's p."}, "notes": ["Our DFT code projects the states on free atoms' orbitals, made orthogonal by Löwdin's method, and our own script averages over energy, so counts and shares are approximate.", "A shell's centre is the mean energy of the middle 80% of its filled states, over all its element's atoms, and its marks are the means around their 10% and 90% points. Its count includes its share of the bonds, so a formally empty shell has one too.", "The shares of the highest filled and the lowest empty state are means over any states that are degenerate with them. Those within 0.3 eV can differ, since a flatter band nearby can outweigh that state.", "These states are calculated without spin–orbit coupling, which would split In 5p.", "The remaining notes are on the crystal's structure and ground state.", "r²SCAN puts Cu's and Ag's filled d levels too high, so such a compound's gap is typically 0.6 to 1.1 eV too narrow, and can close."], "caution": "Some of these results are doubtful; see the notes after them.", "values": {"filled_shells": {"Ag 4d": {"electrons_per_atom": 9.8, "centre_eV": -2.53, "lower_mark_eV": -3.9, "upper_mark_eV": -0.7}, "In 5s": {"electrons_per_atom": 1.0, "centre_eV": -6.41, "lower_mark_eV": -13.1, "upper_mark_eV": -3.0}, "In 5p": {"electrons_per_atom": 1.5, "centre_eV": null, "lower_mark_eV": null, "upper_mark_eV": -1.4}, "Si 3p": {"electrons_per_atom": 2.2, "centre_eV": null, "lower_mark_eV": null, "upper_mark_eV": -2.7}, "S 3p": {"electrons_per_atom": 4.7, "centre_eV": -2.63, "lower_mark_eV": -5.6, "upper_mark_eV": -0.5}}, "shares_within_0.3_eV_of_the_valence_band_top_percent": {"S 3p": 69, "Ag 4d": 26, "In 5p": 1, "Si 3p": 1, "the rest": 3}, "shares_within_0.3_eV_of_the_conduction_band_bottom_percent": {"In 5s": 31, "S 3p": 22, "In 5p": 1, "Ag 4d": 1, "the rest": 45}, "shares_of_the_highest_filled_state_percent": {"S 3p": 75, "Ag 4d": 20, "In 5p": 1, "Si 3p": 1, "the rest": 3}, "shares_of_the_lowest_empty_state_percent": {"In 5s": 31, "S 3p": 18, "Ag 4d": 1, "the rest": 51}}, "structure": {"cell": {"a": 5.912, "c": 9.697}, "sites": [["Ag", "2a", 0, 0, 0], ["In", "2b", 0, 0, 0.5], ["Si", "2c", 0, 0.5, 0.25], ["S", "8g", 0.2177, 0.2729, 0.3575]], "relaxed_in": "r²SCAN", "starting_structure": "a calculated one, made by putting other elements into a structure from the Materials Project or the Crystallography Open Database and relaxing it with the learned potential PET-OMat"}, "ground_state": {"method": "r²SCAN", "program": "our DFT code", "energy_above_hull_meV_per_atom": 2, "magnetic_order": "none"}, "notes_on_the_results": {"notes": ["Part of In 5p lies far down, among the s bands, which pull its lower mark down to −13.3 eV, and can pull its centre too, which comes out at −5.66 eV, so neither is given as a value.", "Part of Si 3p lies far down, among the s bands, which pull its lower mark down to −12.8 eV, and can pull its centre too, which comes out at −6.80 eV, so neither is given as a value.", "Energies are from the valence-band top, and states are counted down to −12 eV, or −17 for In 5s, In 5p, Si 3p and S 3p. A shell may have gaps between its marks, so its centre is a mean and needn't be a level. Weight in a distant band can pull a mark far out, and the centre too.", "The rest of the states lies in shells that aren't named, such as most elements' outer s, or in no orbital, as between the atoms. At the conduction-band bottom it is so large that the named shells are a poor description. Most metals' empty p shells aren't projected on, so their neighbours' counts and shares take in part of that weight."]}, "run_times": {"this_property": ["Our DFT code, r²SCAN single point with density of states (7 atoms, 5×5×5 k-mesh, 12×12×12 k-mesh for the density of states): 15 s on 16 vCPUs (AMD EPYC)."]}}